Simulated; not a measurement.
{"formula": "Mg2GeO4", "space_group": "Fd-3m", "property": "Seebeck coefficient against doping and temperature", "of": {"carriers": "holes"}, "method": {"name": "Boltzmann equation at a constant relaxation time, on r²SCAN's bands with spin–orbit coupling", "program": "The DFT code and BoltzTraP2 26.3.1", "known_error": "In our only tests with gaps over 1 eV in r²SCAN, on three oxides and TiCoSb, whose gaps reach 2.2 eV, it fell short of all 14 measured coefficients, typically by a third."}, "notes": ["BoltzTraP2 interpolated the bands from 61 k-points that symmetry leaves distinct, and misses further points near the edges by about 2 meV.", "Each mass is that of one parabolic band with as many holes and the same conductivity or Seebeck coefficient.", "While one sign of carrier conducts, the coefficient depends on how the relaxation time changes with energy, and not on its length. The second set of values has scattering in proportion to the density of states, which in doped crystals missed measurements by more, nearly always falling short, and sometimes had the wrong sign.", "Doping only moves the Fermi level in the static crystal's bands, which is crude at 10²¹ per cm³. Phonon drag and polarons are left out, and whether the crystal can be so doped or so heated isn't calculated.", "The remaining notes are on the crystal's structure and ground state.", "The measured crystal that matches it was made under high pressure, and may be only metastable at normal pressure.", "The gap in r²SCAN is typically 20 to 30% too narrow, by our tests."], "caution": "Some of these results are doubtful; see the notes after them.", "structure": {"origin_choice": 2, "cell": {"a": 8.248}, "sites": [["Mg", "16c", 0, 0, 0], ["Ge", "8b", 0.375, 0.375, 0.375], ["O", "32e", 0.2502, 0.2502, 0.2502]], "relaxed_in": "r²SCAN", "starting_structure": "a measured one from the Crystallography Open Database"}, "values": {"net_doping_per_cm3": [1e+18, 1e+19, 1e+20, 1e+21], "seebeck_coefficient_microvolt_per_K": {"300 K": [759, 560, 364, 176], "600 K": [839, 641, 443, 248], "900 K": [889, 690, 492, 296]}, "seebeck_coefficient_with_scattering_by_density_of_states_microvolt_per_K": {"300 K": [692, 494, 300, 130], "600 K": [784, 586, 389, 197], "900 K": [835, 637, 439, 243]}, "conductivity_over_relaxation_time_1e18_per_ohm_m_s": {"300 K": [0.01, 0.1, 1.0, 10], "600 K": [0.0093, 0.093, 0.93, 9.1], "900 K": [0.0079, 0.079, 0.79, 7.7]}, "fermi_level_below_the_valence_band_top_eV": {"300 K": [-0.16, -0.1, -0.04, 0.04], "600 K": [-0.38, -0.26, -0.14, -0.01], "900 K": [-0.62, -0.44, -0.26, -0.08]}, "conductivity_mass_in_electron_masses": {"300 K": [2.8, 2.8, 2.8, 2.7], "600 K": [3.0, 3.0, 3.0, 3.1], "900 K": [3.6, 3.6, 3.6, 3.6]}, "seebeck_mass_in_electron_masses": {"300 K": [7.8, 7.8, 7.8, 7.8], "600 K": [7.3, 7.3, 7.3, 7.2], "900 K": [7.1, 7.1, 7.1, 7.1]}, "highest_power_factor_over_relaxation_time_1e10_W_per_m_K2_s": {"300 K": 32, "600 K": 56, "900 K": 68}, "doping_at_that_power_factor_per_cm3": {"300 K": 1e+21, "600 K": 1e+21, "900 K": 1e+21}, "seebeck_coefficient_at_that_power_factor_microvolt_per_K": {"300 K": 176, "600 K": 248, "900 K": 296}, "gap_of_these_bands_eV": 4.11}, "ground_state": {"method": "r²SCAN", "program": "dft", "energy_above_hull_meV_per_atom": 0, "magnetic_order": "none"}, "notes_on_the_results": {"notes": ["The bands have a gap of 4.11 eV, against a gap of 4.12 eV without spin–orbit coupling.", "Within 0.3 eV of their top, the valence bands have maxima at Γ (one valley, shared by 2 bands), at Γ (one valley, 0.03 eV lower), at Γ (one valley, shared by 2 bands, 0.25 eV lower), at Γ (one valley, 0.27 eV lower) and further off at other points. Valleys with a barrier of under 15 meV between them count as one.", "The highest power factor is sought among the dopings of 10¹⁷ to 10²¹ per cm³ that give the coefficient the carriers' own sign, and leave the Fermi level within 0.5 eV of the gap. At 300, 600 and 900 K it is still rising at one of those limits.", "The remaining notes are on the crystal's structure and ground state.", "Learned potentials relaxed some other structures of this formula and put them higher, and DFT didn't calculate them, so one may still be lower."]}, "run_times": {"this_property": ["r²SCAN+SOC single point with band energies, 2 runs (14 atoms, 4×4×4 k-mesh): 8 s (bands at 20 k-points) and 26 s (bands at 55 k-points) on 16 vCPUs (AMD EPYC).", "r²SCAN+SOC single point with band energies (14 atoms, 4×4×4 k-mesh, bands at 10 k-points): 23 s on 4 vCPUs (AMD EPYC).", "BoltzTraP2, band interpolation and Boltzmann transport (14 atoms, 12 bands, 61 irreducible k-points): 10 s on 4 vCPUs (Intel Xeon).", "BoltzTraP2, band interpolation and search for valleys (14 atoms, 12 bands, 61 irreducible k-points): 4 s on 4 vCPUs (Intel Xeon).", "Together these used 12 vCPU-minutes."]}}